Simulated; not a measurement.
{"formula": "Al2Te2Se", "space_group": "Imm2", "property": "effective masses", "method": {"name": "r²SCAN+rVV10 without spin–orbit coupling or phonons, as the bare bands' conductivity masses, averaged over each edge's carriers at 300 K", "program": "The DFT code and BoltzTraP2 26.3.1", "known_error": "In our tests against HSE06 with spin–orbit coupling, r²SCAN's mean masses were 8% off for the electrons of 12 semiconductors and 13% off for the holes of nine, which were mostly too light."}, "notes": ["A carrier's mass is the harmonic mean over directions.", "The distance to the next band is the least at one k-point, among the states within 0.1 eV of the edge.", "Spin–orbit coupling on its heavy atoms can change the masses markedly.", "Coordinates of k are in the reciprocal axes of the conventional cell.", "The remaining notes are on the crystal's structure and ground state.", "The gap in r²SCAN+rVV10 is typically 20 to 30% too narrow, by our tests."], "structure": {"cell": {"a": 4.132, "b": 12.202, "c": 5.91}, "sites": [["Al", "4d", 0, 0.1529, 0], ["Te", "4d", 0, 0.3427, 0.2169], ["Se", "2a", 0, 0, 0.2362]], "relaxed_in": "r²SCAN+rVV10", "starting_structure": "a calculated one, made by putting other elements into a structure from the Materials Project or the Crystallography Open Database and relaxing it with the learned potential PET-OMat"}, "values": {"electron_mass_mₑ": 0.43, "electron_masses_by_direction_mₑ": {"along b": 0.31, "along a": 0.34, "along c": 1.3}, "electron_density_of_states_mass_mₑ": 0.56, "effective_density_of_conduction_states_at_300_K_per_cm3": 1e+19, "conduction_bottom_at": "zone-boundary point k = (0, 1, 0)", "distance_to_the_next_conduction_band_eV": 0.21, "hole_mass_mₑ": 0.97, "hole_masses_by_direction_mₑ": {"along a": 0.41, "along c": 1.6, "along b": 19}, "hole_density_of_states_mass_mₑ": 2.2, "effective_density_of_valence_states_at_300_K_per_cm3": 8.4e+19, "valence_top_at": "zone-boundary point k = (0, 1, 0)", "distance_to_the_next_valence_band_eV": 0.33}, "ground_state": {"method": "r²SCAN+rVV10", "program": "dft", "energy_above_hull_meV_per_atom": 22, "magnetic_order": "none"}, "run_times": {"this_property": ["r²SCAN+rVV10 single point with band energies, 2 runs (5 atoms, 64 k-points): 13 s (bands at 66 k-points) and 13 s (bands at 134 k-points) on 4 vCPUs (AMD EPYC).", "r²SCAN+rVV10 single point with band energies, 4 runs (5 atoms, 64 k-points): from 9 s (bands at 248 k-points) to 12 s (bands at 272 k-points) on 16 vCPUs (AMD EPYC), summing to 42 s.", "BoltzTraP2, band interpolation and Boltzmann transport (5 atoms, 5 bands, 692 irreducible k-points): 30 s on 4 vCPUs (AMD EPYC).", "Together these used 15 vCPU-minutes."]}}